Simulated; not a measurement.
{"title": "Electromigration: the electrons' wind on dissolved Pt as it jumps into a vacancy of W", "method": "Plane-wave PAW DFT, at 570 eV with a Fermi–Dirac smearing of 0.1 eV and no spin–orbit coupling, in a cell of 64 sites at the cold lattice. r²SCAN relaxed this named jump's ends, from shaken starts, and its path, by a nudged elastic band of five images, and searched its start and top for lower electronic states. Other routes through the crystal weren't searched here. On a spline through that band, and with no further relaxation, 9 images (half of them by symmetry) gave self-consistent Hamiltonians on 5×5×5 k-points, which the program projected on s, p and d orbitals on 2×2×2. The highest energy is that of a parabola through the top three. The wind is from our own script, and not from that program. It sets each Hamiltonian into the infinite crystal, solves for the scattered waves at the Fermi level (broadened by 0.06 eV) to all orders, fills them as a current would with one relaxation time for all, and sums their work on the atom and its yielding neighbours. Between images it interpolates the Hamiltonians by a cubic, and takes more points of that wherever the force peaks. PBEsol, RPBE and LAK take the same path, scaled to each one's own volume of the crystal, and start from the same spin state. This is a jump in the bulk, whereas atoms in a thin line mostly move along its boundaries and faces. LAK's energies aren't given.", "our tests": "From cells of 64 sites to ones of 108 or 125, r²SCAN's K changed by 1 to 11% for the own atoms of Al, Cu and Mo, by 9 µΩ·cm (over half of a value near zero) for Rh's, and by 40% for Ni in NiAl. From about 100 sites to twice as many, it changed by 7% for that jump and by 4% for one of Al in CuAl2. Twice as many images changed it by 2% or less for Mn in Cu and Nb in Al3Nb, by 3 and 12 µΩ·cm (17% and nearly all, of values near zero) for Ir in IrAl and Rh in RhSi, and by 6 to 48% for Co in Cu, Rh, Ir, W and Co2Si, whose electronic state seems to switch on the way. A band of 11 images changed it by at most 5% in five crooked jumps, and twice the broadening raised Mo's by 11%. On unrelaxed jumps in PBEsol, a rough second route through the program's own linear response gave the force at the top within about 15% in Cu and Al and 35% in Mo. The single relaxation time is untested, and matters most where electrons and holes nearly cancel.", "lab check": "This method missed its lab check. Against 14 firmly measured effective charges times resistivities, nearly all in noble or simple metals, the main method had the wrong sign in 1 (sodium, whose cold cell distorted), and erred by a factor of 1.7 on average, with a wrong sign counted as tenfold. Against 14 less certain ones it had the wrong sign in 4, and the factor was 3.3. In transition metals its sign was wrong in 3 of 4. Most measurements include the direct force, and laboratories differ severalfold. We found none for Ru, Mo, Rh, Ir, W or a compound.", "host": {"formula": "W", "structure": "bcc", "space group": "Im-3m (229)", "a, b and c in r²SCAN, Å": [3.169, 3.169, 3.169]}, "jump": {"sites": "from the W site to another", "length, Å": 2.74, "in units of a, b and c": [0.5, 0.5, 0.5]}, "result": {"about": "K is the current's work over the whole jump, divided by the jump's length, the charge e and the current density. It's negative where the atom is pushed along the electrons' flow, towards the anode, and K over the metal's resistivity is the wind's part of this jump's effective charge Z*. The field's direct force isn't in it. An element's measured Z* combines all the jumps that carry it through the crystal, and a solute's also has the flow of vacancies around it.", "the wind's coefficient K, in µΩ·cm, for a current along the jump": {"r²SCAN": -335, "PBEsol": -256, "RPBE": -301, "LAK": -479}, "K with the Fermi level 0.05 eV lower and higher, in r²SCAN": [-354, -307], "direction": "As calculated, with the current along the jump, the wind pushes it along the electrons' flow in each method, and their range is 65% of their mean. K's real sign may be the opposite, since this method often had the wrong sign against the few, uncertain measurements in transition metals.", "the size of its mean force at 10 MA/cm², in r²SCAN, eV/µm": 0.34, "the highest energy over the start, with no current, eV": {"r²SCAN": 1.02, "PBEsol": 0.88, "RPBE": 0.82}, "rates": {"about": "The common logarithm of (kT/h) exp(−E/kT), per second, for this jump once the vacancy is there, with the highest energy as E. The prefactor is assumed, so it may be a power of ten or two off. In our tests, larger cells changed such barriers by up to 7%, or by up to about 2.5 powers of ten at 105 °C.", "105 °C": {"r²SCAN": -0.7, "PBEsol": 1.2, "RPBE": 2.0}, "400 °C": {"r²SCAN": 5.5, "PBEsol": 6.6, "RPBE": 7.0}}}, "along the path, in r²SCAN": {"the atom's progress along the jump at each image, Å": [0.16, 0.47, 0.76, 1.06, 1.37, 1.68, 1.98, 2.28, 2.58], "energy at each image, eV": [0.0, 0.1, 0.39, 0.78, 1.02, 0.78, 0.39, 0.1, 0.0], "K in each stretch between images, µΩ·cm": [-499, -457, -264, -304, -303, -263, -460, -499], "its nearest atoms in r²SCAN, Å": {"at the start": ["3 W at 2.73", "3 W at 2.81", "1 W at 2.90", "3 W at 3.02", "3 W at 3.25"], "at the top": ["6 W at 2.68"]}, "the whole defect's resistivity, µΩ·cm per at.%": {"by our script, with Ziman's formula, along the jump": {"at the start": 14.5, "at the middle image": 18.5}}}, "series": ["The electrons' wind on dissolved Pt in conductors for wiring", "The electrons' wind on atoms that jump 2.74 Å into a vacancy of W"], "structures, in r²SCAN": {"crystal": {"primitive vectors, Å": [[-1.5845, 1.5845, 1.5845], [1.5845, -1.5845, 1.5845], [1.5845, 1.5845, -1.5845]], "atoms, Å": ["W 0 0 0"], "supercell, in primitive vectors": [[4, 0, 0], [0, 4, 0], [0, 0, 4]]}, "the jump's two sites, Å": [[0.0, 0.0, 0.0], [1.5845, 1.5845, 1.5845]], "the atom and its nearest at the start, from its first site": ["Pt 0.095 0.094 0.094", "W 1.604 -1.599 1.606", "W 1.607 1.606 -1.599", "W -1.599 1.606 1.606", "W 1.6 -1.583 -1.584", "W -1.585 -1.582 1.6", "W -1.583 1.601 -1.585", "W -1.583 -1.584 -1.582", "W 3.114 0.026 0.027", "W 0.026 3.114 0.026", "W 0.025 0.025 3.114", "W -3.148 -0.003 -0.003", "W -0.003 -0.002 -3.149", "W -0.004 -3.15 -0.002", "W 3.152 3.151 -0.001", "W -0.002 3.15 3.151", "W 3.152 -0.003 3.153"], "the atom and its nearest at the top, from its first site": ["Pt 0.792 0.792 0.792", "W 1.598 1.599 -1.636", "W 3.22 -0.015 -0.014", "W -1.636 1.6 1.598", "W -0.014 -0.015 3.221", "W 1.6 -1.637 1.599", "W -0.015 3.221 -0.015", "W -1.527 -1.526 1.548", "W 3.112 3.11 0.036", "W -1.527 1.547 -1.527", "W 3.111 0.038 3.112", "W 0.037 3.112 3.112", "W 1.547 -1.528 -1.528", "W 1.59 4.746 1.589", "W -0.005 -3.161 -0.004", "W -3.162 -0.006 -0.005", "W 4.747 1.59 1.589", "W 1.59 1.59 4.747", "W -0.005 -0.006 -3.162", "W -1.588 -1.588 -1.587", "W 3.173 3.173 3.172"]}, "run_times": ["r²SCAN relaxation of the perfect crystal (1 atoms): 5 s on 8 vCPUs (AMD EPYC).", "r²SCAN relaxations and nudged elastic band in the DFT code (63 atoms): 6,083 s on 16 vCPUs (Intel Xeon 6975P-C).", "r²SCAN single points along a jump, with their models in local orbitals, in the DFT code (63 atoms): 1,386 s on 16 vCPUs (Intel Xeon).", "PBEsol stresses of the perfect crystal, for its volume, in the DFT code (1 atoms): 7 s on 8 vCPUs (AMD EPYC).", "PBEsol single points along a jump, with their models in local orbitals, in the DFT code (63 atoms): 862 s on 16 vCPUs (Intel Xeon 6975P-C).", "RPBE stresses of the perfect crystal, for its volume, in the DFT code (1 atoms): 7 s on 8 vCPUs (AMD EPYC).", "RPBE single points along a jump, with their models in local orbitals, in the DFT code (63 atoms): 932 s on 16 vCPUs (Intel Xeon 6975P-C).", "LAK stresses of the perfect crystal, for its volume, in the DFT code (1 atoms): 7 s on 8 vCPUs (AMD EPYC).", "LAK single points along a jump, with their models in local orbitals, in the DFT code (63 atoms): 1,122 s on 16 vCPUs (Intel Xeon 6975P-C).", "r²SCAN residual resistivity in the DFT code (63 atoms): 151 s on 16 vCPUs (Intel Xeon 6975P-C)."]}